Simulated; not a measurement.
{"formula": "Sn3As2Te6", "space_group": "P-3", "property": "electric field gradients and quadrupole couplings", "method": {"name": "r²SCAN+rVV10", "program": "dft", "known_error": "In our tests on 74 crystals, 83 quadrupole couplings of various elements lay typically 10% from the measured ones, and within 25% four times in five, though small ones can be far off."}, "notes": ["The gradients are for atoms at rest. Vzz is the tensor's principal value of largest size. A coupling is the size of eQVzz/h, for the isotope's tabulated quadrupole moment Q (Stone, IAEA, INDC(NDS)-0833, 2021). A site's number counts its element's sites in the structure's order.", "Spin–orbit coupling is left out, which can move the gradients at and beside Sn and Te. In our tests it moved some heavy elements' by next to nothing, and Bi's in Bi₂Se₃ by over half."], "caution": "Some of these results are doubtful; see the notes after them.", "structure": {"cell": {"a": 7.722, "c": 7.027}, "sites": [["Sn", "1a", 0, 0, 0], ["Sn", "2d", "1/3", "2/3", 0.4104], ["As", "2d", "1/3", "2/3", 0.9313], ["Te", "6g", 0.0688, 0.3519, 0.7325]], "relaxed_in": "r²SCAN+rVV10", "starting_structure": "a calculated one from the Alexandria database"}, "values": {"sites": {"Sn1": {"Vzz_1e21_V_per_m2": 0.3, "asymmetry": 0.0}, "Sn2": {"Vzz_1e21_V_per_m2": 2.16, "asymmetry": 0.0}, "As": {"Vzz_1e21_V_per_m2": -10.6, "asymmetry": 0.0, "Vzz_axis": "along c", "isotope": "75As", "quadrupole_coupling_size_MHz": 79.7, "highest_NQR_line_MHz": 39.9}, "Te": {"Vzz_1e21_V_per_m2": 44.1, "asymmetry": 0.49}}}, "ground_state": {"method": "r²SCAN+rVV10", "program": "dft", "energy_above_hull_meV_per_atom": 105, "magnetic_order": "none"}, "notes_on_the_results": {"notes": ["By Löwdin's projections, As's p orbital along the axis of Vzz holds 1.14 electrons, and the two across it 0.97 each on average. These counts move charge from anions to cations, so they compare only between sites with like neighbours, and to about 0.03 electron. In our tests an imbalance of under 0.2 electron followed the gradient poorly.", "At Sn1, Sn2 and Te, a coarser mesh of k-points may change the gradient by up to a quarter, or by 0.04 × 10²¹ V/m² where it is small.", "The remaining notes are on the crystal's structure and ground state.", "Another structure of this formula, one built by analogy with a form of Ge₃As₂Te₆, in space group R-3m, lies 71 meV per atom below the crystal."]}, "run_times": {"this_property": ["r²SCAN+rVV10 single point with electric field gradients, 2 runs (11 atoms): 14 s (324 k-points) and 24 s (648 k-points) on 16 vCPUs (AMD EPYC).", "r²SCAN+rVV10 single point (11 atoms, 324 k-points): 17 s on 16 vCPUs (AMD EPYC).", "Together these used 15 vCPU-minutes."]}}